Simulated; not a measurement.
{"formula": "ScPd6Cu", "space_group": "Fm-3m", "property": "plasma frequency and Fermi velocity", "method": {"name": "r²SCAN", "program": "The DFT code and BoltzTraP2 26.3.1", "known_error": "In our tests on 28 metals, its plasma frequencies missed the measured ones by 13% in the median and were mostly too high, most of all in the magnets Fe and FeSn, at 1.7 and 2.6 times the measured."}, "notes": ["BoltzTraP2 interpolated the bands from 165 irreducible k-points. The sums over the Fermi surface are at 300 K, without spin–orbit coupling. The plasma frequency is Drude's, unscreened. All electrons are taken to have one mean free path λ, which isn't calculated. Correlations that make electrons heavier are left out."], "structure": {"cell": {"a": 7.825}, "sites": [["Sc", "4a", 0, 0, 0], ["Pd", "24d", 0, 0.25, 0.25], ["Cu", "4b", 0.5, 0.5, 0.5]], "relaxed_in": "r²SCAN", "starting_structure": "a calculated one, made by putting other elements into a structure from the Materials Project or the Crystallography Open Database and relaxing it with the learned potential PET-OMat"}, "values": {"plasma_frequency_eV": 4.99, "rms_fermi_velocity_1e5_m_per_s": 4.16, "resistivity_times_mean_free_path_1e-16_ohm_m2": 9.73}, "ground_state": {"method": "r²SCAN", "program": "dft", "energy_above_hull_meV_per_atom": 55, "magnetic_order": "none"}, "notes_on_the_results": {"notes": ["On their own k-mesh, these sums have 0.83 states per eV and atom at the Fermi level."]}, "run_times": {"this_property": ["r²SCAN single point with band energies, 3 runs (8 atoms, 7×7×7 k-mesh): from 7 s (bands at 35 k-points) to 17 s (bands at 165 k-points) on 4 vCPUs (AMD EPYC), summing to 35 s.", "r²SCAN single point with band energies, 2 runs (8 atoms, 7×7×7 k-mesh, bands at 320 k-points): 11 to 12 s each on 16 vCPUs (AMD EPYC).", "BoltzTraP2, band interpolation and Boltzmann transport, 3 runs (8 atoms, 10 bands): from 7 s (35 irreducible k-points) to 12 s (165 irreducible k-points) on 4 vCPUs, summing to 28 s.", "Together these used 10 vCPU-minutes."]}}